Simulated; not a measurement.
{"material": "amorphous Zr₇₃Hf₂₇ oxynitride with 49% N", "family": "amorphous high-κ oxides", "design": {"base": "Zr", "second": "Hf", "second_percent": 27, "third": null, "third_percent": 0, "fourth": null, "fourth_percent": 0, "nitrogen": 49}, "nominal_atomic_percent": {"Hf": 10.36, "N": 30.2, "O": 31.43, "Zr": 28.01}, "method": "One cell of this glass, which learned potentials quenched from the melt and DFT then relaxed. One cell's values scatter about the glass's. Springs kept the hot anions from pairing. So fast a quench leaves more disorder than a real glass has, and the composition may really crystallise or unmix. VASP then calculated the cells in r²SCAN+rVV10 at one k-point, without spin. A cell counts as relaxed if no force is over 0.15 eV/Å. A learned potential proposes how the ions follow a strain or a field, and directions in which it slides are pinned. That can leave one cell's modulus a fifth too high. The moduli are Voigt's averages, an upper bound. Neighbours are counted within 1.32 times the cation's usual distance to its three nearest anions, and their means are over the cations. The mean bond length averages each kind of bond's median. The formation energy is from the elements' crystals and molecules, whose runs had their own cutoff and k-meshes, with no correction. The electrons' responses are plain r²SCAN's. The spectrum is of independent electrons on a finer mesh, with the empty bands raised by HSE06's shift. Tauc's line is fitted where α is 30,000 to 200,000 per cm, and no gap is given where it ends well below the cells' lowest transitions. The index is at 633 nm, from ε∞ in a finite field, with that spectrum's dispersion.", "check_against_measurements": {"summary": "Against measurements on dense films and bulk glasses of oxides and oxynitrides, this method's mean error, and its root-mean-square error in a change, were: density 1% low and 5% (45 cases); Young's modulus 18% low and 21% (29 cases); index 1% high and 3% (34 cases); dielectric constant κ 3% low and 37% (76 cases); Tauc gap 13% low and 23% (31 cases, and 1 with no value). Over amorphous materials of all sorts, they were 1% high and 2% for 50 bond lengths, and 1% high and 13% for 53 coordination numbers. No formation energy or thermal conductivity was compared.", "properties": {"density": {"bar": "met", "least_change_taken_as_resolved": "12%"}, "Young's modulus": {"bar": "missed, with an error in a change of 21% (23% among films), against a bar of 11% and 64% for predicting no change", "least_change_taken_as_resolved": "26%"}, "refractive index": {"bar": "missed, with an error in a change of 4.1% among films, against a bar of 3.5% and 19% for predicting no change", "least_change_taken_as_resolved": "7%"}, "dielectric constant κ": {"bar": "missed, with an error in a change of 37% (45% among films), against a bar of 15% and 90% for predicting no change", "least_change_taken_as_resolved": "57%"}, "Tauc gap": {"bar": "missed, with an error in a change of 23%, against a bar of 9% and 39% for predicting no change", "least_change_taken_as_resolved": "26%"}, "mean bond length": {"bar": "missed, with an error in a change of 2.7% among films, against a bar of 2% and 22% for predicting no change", "least_change_taken_as_resolved": "4%"}, "mean coordination number": {"bar": "missed, with an error in a change of 13% (15% among films), against a bar of 10% and 69% for predicting no change", "least_change_taken_as_resolved": "17%"}}}, "known_limit": "In the comparison with measurements, five of nine films with much La or Zr had a calculated κ of 1.6 to 1.8 times the measured one, though two of LaLuO₃ had a third too little. So a rise in κ that comes from adding either may not be real.", "atoms_in_the_cell": {"Hf": 10, "N": 30, "O": 31, "Zr": 28}, "density_g_per_cm3": 6.629, "youngs_modulus_gpa": 136.157, "mean_coordination": 5.842, "mean_bond_length_angstrom": 2.152, "formation_energy_ev_per_atom": -2.676, "static_dielectric_constant": 26.872, "refractive_index": 2.532, "tauc_gap_ev": 3.357, "bulk_modulus_gpa": 142.221, "shear_modulus_gpa": 50.788, "electronic_dielectric_constant": 5.985, "hse06_gap_between_levels_at_gamma_ev": 3.323, "failures": [], "structure_from_the_learned_potential": {"cubic_cell_side_angstrom": 10.929, "positions_angstrom": {"Hf": [[5.974, 0.196, 7.663], [9.909, 2.474, 9.475], [8.342, 1.911, 2.199], [2.142, 8.074, 10.046], [4.241, 10.077, 5.251], [7.621, 10.037, 5.032], [8.643, 1.946, 6.513], [0.087, 3.177, 3.193], [10.14, 7.373, 4.523], [7.433, 7.432, 1.891]], "N": [[9.435, 4.329, 2.441], [10.351, 3.131, 7.593], [4.058, 0.648, 6.852], [7.96, 6.064, 8.065], [7.056, 9.08, 0.665], [4.301, 3.049, 3.584], [1.314, 4.385, 1.844], [0.891, 7.211, 3.053], [0.62, 3.663, 10.203], [7.466, 0.998, 0.572], [1.794, 2.753, 4.39], [5.241, 1.397, 9.19], [10.378, 1.673, 2.059], [5.866, 4.347, 9.049], [6.86, 1.087, 6.067], [4.853, 0.356, 3.623], [3.532, 9.618, 9.533], [3.69, 8.471, 4.001], [6.054, 9.421, 6.307], [6.96, 3.137, 3.197], [2.256, 1.262, 1.189], [3.576, 7.337, 0.389], [7.64, 0.496, 3.457], [0.285, 6.003, 7.517], [2.679, 6.377, 8.77], [0.533, 8.436, 5.628], [8.808, 3.942, 10.309], [6.68, 5.886, 3.201], [9.968, 2.594, 4.956], [6.604, 8.721, 3.468]], "O": [[0.701, 0.285, 7.065], [9.573, 5.62, 5.161], [7.727, 3.893, 6.152], [1.162, 9.28, 0.331], [6.531, 9.684, 9.066], [8.73, 8.391, 5.817], [3.772, 4.772, 0.872], [6.605, 4.158, 0.688], [8.876, 9.094, 8.471], [4.647, 10.166, 0.959], [2.538, 1.334, 9.115], [9.245, 0.011, 6.087], [2.339, 0.002, 4.548], [8.126, 1.51, 8.572], [9.172, 7.882, 2.883], [2.83, 5.971, 5.753], [8.962, 6.592, 0.535], [0.436, 9.863, 2.66], [3.227, 3.882, 9.467], [10.26, 0.604, 10.128], [3.941, 5.687, 3.37], [3.078, 8.999, 6.614], [1.047, 8.86, 8.33], [0.789, 6.649, 0.302], [4.709, 2.297, 0.634], [9.583, 9.682, 0.747], [2.204, 3.366, 6.96], [4.813, 3.607, 6.318], [5.608, 7.21, 8.921], [6.128, 6.615, 0.41], [5.944, 6.666, 6.159]], "Zr": [[6.278, 4.95, 7.152], [5.928, 1.9, 4.415], [7.496, 5.532, 10.123], [5.287, 7.222, 4.277], [5.38, 4.361, 2.29], [5.253, 8.579, 10.574], [8.3, 10.325, 10.315], [10.323, 9.499, 7.084], [1.424, 4.577, 8.483], [6.487, 2.542, 10.395], [3.228, 4.151, 5.004], [1.939, 7.265, 6.944], [7.071, 8.073, 7.668], [2.505, 10.482, 7.943], [2.453, 6.223, 1.931], [0.342, 0.205, 0.993], [2.358, 3.268, 0.43], [10.38, 4.923, 0.639], [8.145, 4.598, 3.949], [3.816, 0.595, 10.677], [0.727, 2.099, 6.07], [9.519, 5.064, 7.127], [4.284, 5.693, 9.954], [1.712, 9.023, 3.987], [10.714, 8.126, 1.432], [6.305, 10.383, 2.172], [3.046, 1.404, 3.199], [3.975, 2.502, 8.014]]}}, "structure_relaxed_by_dft": {"cubic_cell_side_angstrom": 10.96, "positions_angstrom": {"Hf": [[5.959, 0.174, 7.688], [9.954, 2.484, 9.52], [8.353, 1.952, 2.196], [2.119, 8.101, 10.084], [4.239, 10.104, 5.268], [7.648, 10.101, 5.054], [8.675, 1.94, 6.568], [0.096, 3.162, 3.21], [10.146, 7.401, 4.566], [7.475, 7.477, 1.864]], "N": [[9.471, 4.317, 2.45], [10.425, 3.144, 7.639], [4.062, 0.651, 6.875], [7.968, 6.077, 8.079], [7.064, 9.125, 0.653], [4.319, 3.055, 3.563], [1.321, 4.399, 1.863], [0.903, 7.238, 3.084], [0.624, 3.682, 10.244], [7.505, 1.024, 0.562], [1.827, 2.74, 4.394], [5.252, 1.408, 9.213], [10.38, 1.667, 2.083], [5.874, 4.362, 9.059], [6.893, 1.068, 6.108], [4.887, 0.366, 3.664], [3.528, 9.651, 9.57], [3.698, 8.49, 4.01], [6.071, 9.441, 6.305], [6.976, 3.179, 3.232], [2.252, 1.277, 1.193], [3.596, 7.354, 0.368], [7.637, 0.537, 3.464], [0.288, 6.013, 7.526], [2.663, 6.397, 8.807], [0.53, 8.463, 5.671], [8.854, 3.987, 10.325], [6.695, 5.931, 3.172], [10.042, 2.583, 4.997], [6.629, 8.762, 3.454]], "O": [[0.694, 0.274, 7.117], [9.568, 5.642, 5.181], [7.782, 3.871, 6.18], [1.166, 9.311, 0.366], [6.53, 9.703, 9.079], [8.761, 8.432, 5.808], [3.775, 4.796, 0.867], [6.626, 4.159, 0.677], [8.88, 9.121, 8.491], [4.659, 10.208, 0.967], [2.559, 1.337, 9.148], [9.277, 0.015, 6.093], [2.36, 10.959, 4.553], [8.175, 1.557, 8.61], [9.201, 7.887, 2.903], [2.799, 5.961, 5.769], [8.996, 6.607, 0.543], [0.421, 9.882, 2.686], [3.223, 3.897, 9.479], [10.292, 0.601, 10.168], [3.967, 5.696, 3.379], [3.076, 9.033, 6.632], [1.05, 8.883, 8.375], [0.799, 6.681, 0.337], [4.717, 2.294, 0.643], [9.599, 9.694, 0.755], [2.237, 3.361, 6.969], [4.861, 3.592, 6.299], [5.6, 7.236, 8.935], [6.166, 6.649, 0.396], [5.969, 6.664, 6.156]], "Zr": [[6.324, 4.946, 7.156], [5.953, 1.931, 4.459], [7.521, 5.545, 10.149], [5.32, 7.261, 4.286], [5.393, 4.378, 2.279], [5.249, 8.61, 10.597], [8.322, 10.343, 10.344], [10.357, 9.532, 7.117], [1.419, 4.561, 8.489], [6.505, 2.541, 10.414], [3.253, 4.153, 5.005], [1.958, 7.277, 6.969], [7.065, 8.078, 7.686], [2.501, 10.513, 7.974], [2.468, 6.252, 1.946], [0.321, 0.204, 1.008], [2.359, 3.282, 0.435], [10.408, 4.949, 0.653], [8.154, 4.661, 3.929], [3.815, 0.598, 10.711], [0.756, 2.077, 6.076], [9.562, 5.066, 7.156], [4.284, 5.712, 9.968], [1.707, 9.032, 4.021], [10.75, 8.16, 1.462], [6.327, 10.421, 2.18], [3.085, 1.393, 3.19], [3.996, 2.526, 8.033]]}}, "run_times": ["melt and quench on the learned potential PET-MAD-S 1.6 (with VASP's single points, to correct its pressure), 6 runs (99 to 102 atoms): 6,578 to 12,658 s each on 4 vCPUs (AMD EPYC).", "r²SCAN+rVV10 relaxation in VASP, 6 runs (99 to 102 atoms): 393 to 1,436 s each on 16 vCPUs (AMD EPYC, Intel Xeon).", "r²SCAN response to a field in VASP, 4 runs (99 atoms): 1,795 to 3,531 s each on 16 vCPUs (AMD EPYC, Intel Xeon).", "r²SCAN+rVV10 force constants in VASP, 4 runs (99 atoms): 478 to 1,552 s each on 16 vCPUs (AMD EPYC, Intel Xeon).", "r²SCAN+rVV10 elastic constants in VASP, 6 runs (99 to 102 atoms): 766 to 1,424 s each on 16 vCPUs (AMD EPYC, Intel Xeon).", "HSE06 levels in VASP, 4 runs (99 atoms): 187 to 351 s each on 16 vCPUs (AMD EPYC, Intel Xeon).", "r²SCAN optical spectrum in VASP, 4 runs (99 atoms): 630 to 1,119 s each on 16 vCPUs (AMD EPYC, Intel Xeon)."]}